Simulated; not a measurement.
{"formula": "Cs3SrCd2Br9", "space_group": "P-3m1", "property": "refractive index and optical absorption", "method": {"name": "r²SCAN+rVV10 by independent particles, moved to HSE06's gap, without excitons, local fields, phonons or spin–orbit coupling", "program": "dft", "known_error": "In our tests on 54 crystals with direct gaps over 1.2 eV, it missed the refractive index measured below the gap by 3% on average, while Abbe numbers were about a quarter too high, and absorption near the edge was often only half the measured."}, "notes": ["The onsets share the error of HSE06's gap. In our tests on 31 oxides and halides of Zn, Cd, Ga, In, Ge, Sn or Sb, HSE06's gap was nearly always narrower than the measured one, by 0.55 eV on average.", "The remaining notes are on the crystal's structure and ground state.", "The gap of a halide in r²SCAN+rVV10 is typically 25 to 35% too narrow, by our tests."], "caution": "Some of these results are doubtful; see the notes after them.", "values": {"refractive_index_at_long_wavelengths": 1.82, "electronic_permittivity": 3.32, "refractive_index_at_589_nm": 1.87, "refractive_index_at_589_nm_by_polarisation": {"across c": 1.87, "along c": 1.86}, "birefringence_at_long_wavelengths": 0.003, "birefringence_at_589_nm": 0.005, "abbe_number": 24, "onset_of_direct_absorption_at_1_per_μm_eV": 3.7, "onset_above_band_gap_eV": 0.32, "onset_of_direct_absorption_at_10_per_μm_eV": 4.8, "direct_absorption_at_589_nm_per_μm": 0, "efficiency_of_an_ideal_solar_cell_0.5_μm_thick_by_direct_absorption_percent": 0.7}, "structure": {"cell": {"a": 7.942, "c": 9.773}, "sites": [["Cs", "1a", 0, 0, 0], ["Cs", "2d", "1/3", "2/3", 0.3261], ["Sr", "1b", 0, 0, 0.5], ["Cd", "2d", "1/3", "2/3", 0.8423], ["Br", "3e", 0.5, 0, 0], ["Br", "6i", 0.1728, 0.8272, 0.6776]], "relaxed_in": "r²SCAN+rVV10", "starting_structure": "a calculated one from the Alexandria database"}, "ground_state": {"method": "r²SCAN+rVV10", "program": "dft", "energy_above_hull_meV_per_atom": 26, "magnetic_order": "none"}, "notes_on_the_results": {"notes": ["Every transition is moved up by 0.58 eV, which makes the least direct gap 3.40 eV, as in HSE06. The band gap in HSE06 is 3.37 eV, and without phonons nothing is absorbed between the two.", "The transition across r²SCAN+rVV10's least direct gap, at Γ, is weak: its Kane energy 2|p|²/m is 0.18 eV, as a mean over polarisations (0.28 across c and 0.00 along c). That is summed over the 2 transitions within about 0.03 eV of the lowest. The first transition at that point whose mean Kane energy is 1 eV or more lies 0.26 eV higher.", "The polarisations' onsets lie close together: their spread, from where one reaches 1 per μm to where all do, is 0.01 eV.", "Up to 10 eV, the mean ε₂, smoothed by 0.1 eV, has peaks of 0.95 at 5.0 eV, 5.4 at 7.4 eV, 4.7 at 8.1 eV and 3.9 at 9.3 eV.", "Spin–orbit coupling, which is left out, narrows the least direct gap by 0.15 eV, and may move the onsets by as much."]}, "run_times": {"this_property": ["HSE06 single point with band energies (15 atoms, 18 k-points, bands at 3 k-points): 42 s on 16 vCPUs (Intel Xeon).", "r²SCAN+rVV10 single point with independent-particle optics (15 atoms, 36 k-points, 166 bands, k·p interpolation between the k-points): 1.8 min on 4 vCPUs (Intel Xeon).", "r²SCAN+rVV10 single point with independent-particle optics (15 atoms, 36 k-points, 1 k-point for the optics, 42 empty bands): 57 s on 4 vCPUs (Intel Xeon).", "Together these used 22 vCPU-minutes."]}}